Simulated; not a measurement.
{"formula": "C24H46Cl2P2Pt", "space_group": "P-1", "property": "band gap", "method": {"name": "HSE06, without phonons or spin–orbit coupling, but for the values that name the coupling", "program": "dft", "known_error": "In our tests on crystals of molecules or rare-gas atoms, HSE06's gap was 2 to 4.6 eV narrower than our G₀W₀'s and 3.8 narrower than one measured band gap, though 0.3 above one edge of absorption."}, "notes": ["If this gap lies between the filled and the empty d levels of Pt, excitations within that shell can absorb light far below it.", "HSE06's band edges were sought on its k-mesh, at points where the ground state's bands lie at or near their edges, and where its own levels pointed to a narrower gap. So a place that symmetry doesn't fix is usually taken from those bands, and is only rough.", "The change that spin–orbit coupling makes to the gap is from HSE06 made self-consistent with it.", "Coordinates of k are in the reciprocal axes of the conventional cell."], "structure": {"cell": {"a": 8.15, "b": 9.147, "c": 9.2, "alpha": 85.64, "beta": 65.56, "gamma": 87.02}, "sites": [["Pt", "1a", 0, 0, 0], ["C", "2i", 0.0086, 0.3428, 0.8024], ["C", "2i", 0.0193, 0.7876, 0.4273], ["C", "2i", 0.104, 0.2657, 0.6451], ["C", "2i", 0.0958, 0.5145, 0.2064], ["C", "2i", 0.1849, 0.8711, 0.3094], ["C", "2i", 0.2509, 0.6889, 0.8676], ["C", "2i", 0.257, 0.5275, 0.2494], ["C", "2i", 0.2956, 0.8028, 0.1479], ["C", "2i", 0.3384, 0.7821, 0.7105], ["C", "2i", 0.3853, 0.6529, 0.1602], ["C", "2i", 0.4089, 0.6803, 0.5727], ["C", "2i", 0.4881, 0.8767, 0.7085], ["P", "2i", 0.1423, 0.7896, 0.0493], ["H", "2i", 0.0017, 0.4365, 0.2937], ["H", "2i", 0.0602, 0.1404, 0.4771], ["H", "2i", 0.0613, 0.6949, 0.4867], ["H", "2i", 0.1113, 0.3667, 0.8446], ["H", "2i", 0.1428, 0.9813, 0.2821], ["H", "2i", 0.1417, 0.4633, 0.0919], ["H", "2i", 0.1416, 0.6266, 0.8639], ["H", "2i", 0.1815, 0.1722, 0.6683], ["H", "2i", 0.2025, 0.3402, 0.5574], ["H", "2i", 0.2088, 0.5373, 0.378], ["H", "2i", 0.2329, 0.8551, 0.6981], ["H", "2i", 0.2758, 0.8849, 0.3675], ["H", "2i", 0.3, 0.6185, 0.5683], ["H", "2i", 0.3332, 0.4234, 0.2257], ["H", "2i", 0.3492, 0.6086, 0.8802], ["H", "2i", 0.4018, 0.8794, 0.076], ["H", "2i", 0.4087, 0.1898, 0.2682], ["H", "2i", 0.4358, 0.9589, 0.7979], ["H", "2i", 0.4739, 0.6226, 0.0391], ["H", "2i", 0.4759, 0.7414, 0.4576], ["H", "2i", 0.4761, 0.6674, 0.2184], ["H", "2i", 0.445, 0.0655, 0.4087], ["H", "2i", 0.5069, 0.6007, 0.587], ["Cl", "2i", 0.2073, 0.1526, 0.0214]], "relaxed_in": "r²SCAN+rVV10", "starting_structure": "a measured one from the Crystallography Open Database"}, "values": {"band_gap_eV": 4.57, "gap_type": "direct", "valence_top_at": "near k = (0.2, −0.17, 0.21)", "conduction_bottom_at": "near k = (0.2, −0.17, 0.21)", "least_direct_gap_eV": 4.57, "band_gap_with_spin_orbit_eV": 4.41, "least_direct_gap_with_spin_orbit_eV": 4.41}, "ground_state": {"method": "r²SCAN+rVV10", "program": "dft", "energy_above_hull_meV_per_atom": 54, "band_gap_eV": 3.38, "band_gap_with_spin_orbit_eV": 3.23, "magnetic_order": "none"}, "notes_on_the_results": {"notes": ["The valence bands are as high at Γ, to within 0.01 eV."]}, "run_times": {"this_property": ["HSE06 single point with band energies, 2 runs (75 atoms, 8 k-points): 42 s (bands at 1 k-point) and 51 s (bands at 5 k-points) on 16 vCPUs (Intel Xeon).", "HSE06+SOC single point with band energies (75 atoms, 8 k-points, bands at 1 k-point): 1.9 min on 32 vCPUs (Intel Xeon).", "Together these used 85 vCPU-minutes."]}}